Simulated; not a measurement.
{"formula": "Pd8Bi2Sb", "space_group": "C2/m", "property": "Bader charges", "method": {"name": "r²SCAN, with Bader's analysis of the density", "program": "our DFT code", "known_error": "In our tests on over 100 crystals, our DFT code's and VASP's mean charges of an element differed by 0.01 e in the median, and by about 0.3 e at most, in perchlorates, where our DFT code's match a calculation with all the electrons."}, "notes": ["Sites are numbered by element in the order of the structure's list, and are given only where an element's atoms differ by 0.05 e or more.", "A Bader charge is not an oxidation state: in a salt it's usually smaller, and in an alloy it also counts how the atoms share the space.", "Our own script averages the atoms' charges, and gives any maximum of the density on a bond between two like atoms of a non-metal or metalloid to those atoms.", "Electrons between the atoms, as in an electride, count as an atom's unless the density has a maximum there.", "The values leave out spin–orbit coupling."], "values": {"mean_charges_e": {"Pd": -0.22, "Bi": 0.56, "Sb": 0.64}, "charges_of_unlike_sites_e": {"Pd1": -0.21, "Pd2": -0.26, "Pd3": -0.21, "Pd4": -0.21}, "mean_basin_volumes_Å3": {"Pd": 16.9, "Bi": 20.1, "Sb": 17.2}}, "structure": {"cell": {"a": 15.063, "b": 4.271, "c": 6.231, "beta": 106.16}, "sites": [["Pd", "4i", 0.0837, 0, 0.4409], ["Pd", "4i", 0.1676, 0, 0.9214], ["Pd", "4i", 0.3453, 0, 0.7952], ["Pd", "4i", 0.4697, 0, 0.2474], ["Bi", "4i", 0.3004, 0, 0.3356], ["Sb", "2a", 0, 0, 0]], "relaxed_in": "r²SCAN", "starting_structure": "a calculated one from the Alexandria database"}, "ground_state": {"method": "r²SCAN", "program": "our DFT code", "energy_above_hull_meV_per_atom": 28, "magnetic_order": "none"}, "run_times": {"this_property": ["Our DFT code, r²SCAN single point with Bader charges (11 atoms, 450 k-points): 19 s on 16 vCPUs (AMD EPYC)."]}}